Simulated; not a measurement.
{"formula": "KEuPdO3", "space_group": "C2/m", "property": "lattice thermal conductivity", "of": {"temperature_K": 300}, "method": {"name": "the phonons' Boltzmann equation with three-phonon, four-phonon and isotope scattering but none by spins, and wave-like tunnelling between branches, on forces from r²SCAN", "program": "The DFT code, phono3py 4.13 and FourPhonon 1.3, with our own scripts for the force constants", "known_error": "In our test of r²SCAN near 300 K on 7 crystals with such strongly damped phonons, it was typically a factor of 1.4 from the measured value, and mostly too low. None of those was a metal or a magnet, or held hydrogen."}, "notes": ["The conductivity is a mean over directions, for the perfect lattice as it is at 0 K, whether or not that survives to this temperature.", "The force constants were fitted to the forces in 118 randomly displaced supercells, without the long-range forces of Born charges, for which the crystal's gap in r²SCAN is too narrow.", "The forces are those of the ferromagnetic state that was calculated, at 0 K. Heat that the spins carry is left out, and so is their scattering of phonons. That scattering would lower the lattice's part, above all where the spins are disordered. In our test at 300 K, MnF₂, MnO and MnTe, and NiO and Fe₂O₃ with a U, came out at 0.7 to 1.4 times their measured conductivities, but Cr₂O₃ at 3.4 times.", "The strongest bonds set the cubic forces' share, which says little of a loosely held atom.", "The carriers' medians are weighted by the heat that each mode carries, and that of the free path needn't be the product of the other two. These medians follow whichever modes still carry the heat, so more scattering can raise them.", "The carriers' speed along a direction is only its part that way, and the figures that name no direction are of the mean.", "Branches are counted from the lowest at each wavevector.", "The phonons' mesh has 910 wavevectors, and a listed mode's share of the heat is that of all its equivalent wavevectors together. The modes nearest Γ also stand for the longer waves that the mesh misses, so their shares, and those of the lowest frequencies, depend on the mesh.", "Tunnelling between branches is in the conductivity, and is left out of the shares of the heat and of the medians.", "The heat capacity and the diffusivity too are the vibrations' alone.", "Wavevectors q are in the reciprocal axes of the conventional cell.", "The remaining notes are on the crystal's structure and ground state.", "r²SCAN puts Eu's filled 4f levels too high, which narrows the gap of a compound of divalent Eu or closes it, and its volume can be 5% too small. It also binds trivalent Eu too weakly, by about 0.6 eV for each Eu atom beyond its usual error, in our test against measurement.", "Beside the open 4f shell of trivalent Ce, Eu or Yb, the gap in r²SCAN usually opens at the 4f levels, and was 4 to 8 times too narrow in our tests on five oxides.", "r²SCAN can choose the wrong magnetic order, or give one to a crystal that really has none."], "caution": "Some of these results are doubtful; see the notes after them.", "structure": {"cell": {"a": 13.132, "b": 3.923, "c": 7.329, "beta": 104.64}, "sites": [["K", "4i", 0.1433, 0, 0.0639], ["Eu", "4i", 0.1509, 0, 0.577], ["Pd", "4i", 0.494, 0, 0.7229], ["O", "4i", 0.0057, 0, 0.3073], ["O", "4i", 0.3323, 0, 0.6321], ["O", "4i", 0.3477, 0, 0.2223]], "relaxed_in": "r²SCAN", "starting_structure": "a measured one from the Crystallography Open Database"}, "values": {"conductivity_W_per_m_K": 3.4, "conductivity_by_axis_W_per_m_K": {"a": 4.3, "b": 4.5, "c": 1.4}, "principal_conductivities_W_per_m_K": [1.3, 4.3, 4.5], "isotopically_pure_conductivity_W_per_m_K": 3.4, "conductivity_in_100_nm_grains_W_per_m_K": 2.4, "conductivity_by_axis_within_one_100_nm_grain_W_per_m_K": {"a": 2.9, "b": 3.3, "c": 1.0}, "frequency_below_which_heat_is_carried_in_100_nm_grains_cm-1": {"50%": 64, "90%": 193}, "percent_of_heat_by_the_lowest_three_branches_in_100_nm_grains": 66, "lattice_thermal_diffusivity_mm2_per_s": 1.4, "isochoric_heat_capacity_MJ_per_m3_K": 2.34, "heat_carriers": {"median_free_path_nm": 31, "median_speed_km_per_s": 2.8, "median_lifetime_ps": 11, "percent_of_heat_capacity_that_carries_half_the_heat": 0.59}, "heat_carriers_along_the_best_direction": {"median_speed_km_per_s": 2.4, "median_lifetime_ps": 7.5, "percent_of_heat_capacity_that_carries_half_the_heat": 0.59}, "heat_carriers_along_the_worst_direction": {"median_speed_km_per_s": 1.6, "median_lifetime_ps": 13, "percent_of_heat_capacity_that_carries_half_the_heat": 0.2}, "frequency_below_which_heat_is_carried_cm-1": {"50%": 49, "90%": 163}, "percent_of_heat_by_frequency_cm-1": {"0 to 50": 50, "50 to 100": 29, "100 to 150": 8, "150 to 200": 5, "200 to 250": 1, "250 to 300": 1, "over 300": 5}, "percent_of_heat_by_branch": {"1": 14, "2": 31, "3": 31, "4": 3, "5": 2, "6": 1, "7 to 36": 18}, "modes_that_carry_the_most_heat": [{"branch": 2, "at": "q = (1/5, 0, 0)", "equivalent_wavevectors": 2, "frequency_cm-1": 17, "speed_km_per_s": 3.1, "lifetime_ps": 200, "percent_of_heat": 4.7}, {"branch": 3, "at": "q = (1/5, 1/13, 0)", "equivalent_wavevectors": 4, "frequency_cm-1": 48, "speed_km_per_s": 5.5, "lifetime_ps": 24, "percent_of_heat": 3.6}, {"branch": 2, "at": "q = (0, 1/13, 0)", "equivalent_wavevectors": 2, "frequency_cm-1": 20, "speed_km_per_s": 3.0, "lifetime_ps": 94, "percent_of_heat": 2.9}, {"branch": 3, "at": "q = (0, 1/13, 0)", "equivalent_wavevectors": 2, "frequency_cm-1": 40, "speed_km_per_s": 5.8, "lifetime_ps": 21, "percent_of_heat": 2.3}, {"branch": 3, "at": "q = (1/5, 0, 0)", "equivalent_wavevectors": 2, "frequency_cm-1": 30, "speed_km_per_s": 5.7, "lifetime_ps": 30, "percent_of_heat": 2.2}, {"branch": 3, "at": "q = (1/5, 1/13, −1/7)", "equivalent_wavevectors": 4, "frequency_cm-1": 48, "speed_km_per_s": 5.2, "lifetime_ps": 16, "percent_of_heat": 2.2}, {"branch": 3, "at": "q = (1/5, 0, −1/7)", "equivalent_wavevectors": 2, "frequency_cm-1": 31, "speed_km_per_s": 4.7, "lifetime_ps": 31, "percent_of_heat": 2.0}, {"branch": 3, "at": "q = (0, 1/13, 1/7)", "equivalent_wavevectors": 4, "frequency_cm-1": 44, "speed_km_per_s": 5.2, "lifetime_ps": 11, "percent_of_heat": 1.6}], "heat_capacity_weighted_anharmonic_linewidth_percent_of_frequency": 5.6, "cubic_forces_at_classical_thermal_displacements_percent_of_harmonic": 19, "four_phonon_percent_of_heat_carrying_phonons_scattering": 11, "tunnelling_percent_of_conductivity": 8}, "ground_state": {"method": "r²SCAN", "program": "dft", "energy_above_hull_meV_per_atom": 0, "magnetic_order": "ferromagnetic", "kind_of_order_is_decided_in_this_method": false}, "notes_on_the_results": {"notes": ["The direction of the lowest principal value lies 3° from the normal to a and b.", "The conductivity would be 16% higher without four-phonon scattering, and unchanged in the relaxation-time approximation.", "Our own correction for the longest sound waves, which phono3py's mesh samples poorly, gives 12% of the conductivity.", "The grains' walls are taken to scatter every phonon. The conductivity in grains includes 0.29 W/(m K) of tunnelling, which was calculated again with the walls' scattering added to the modes' widths. The values by axis within one grain include tunnelling.", "Tunnelling isn't calculated again for the mean values without four-phonon scattering and with one isotope of each element, but is held at 0.29 W/(m K).", "By the fitted force constants, the lowest optical mode at Γ is 91 cm⁻¹, moving the atoms mostly along b, with 57% of its kinetic energy on Eu, 20% on K and 17% on Pd; and the lowest mode of the waves that double the cell, at q = (0, 0, 1/2), is 34 cm⁻¹, moving the atoms mostly along b, with 57% of its kinetic energy on Eu, 30% on Pd and 13% on O. Under 40 cm⁻¹ the fit can be off by tens of cm⁻¹, and can hide a weak instability. A mode can be low because its atoms are heavy, so these shares needn't show which atom is held most loosely.", "At 300 K its phonons are strongly damped. Heat then also shifts their frequencies, which is left out, and can change the value by a third or more.", "A separate calculation of its harmonic spectrum, by frozen waves, found no imaginary mode at its own wavevectors.", "The remaining notes are on the crystal's structure and ground state.", "Its Eu has a moment of about 6 μB, which marks it as trivalent, or nearly so. The real trivalent ion has no moment in its ground state, since its orbital moment, which is left out here, cancels its spin. r²SCAN also puts its one empty majority-spin 4f level at or just above the Fermi level, which closes any real gap or makes it far too narrow.", "The magnetic order is undecided, since the lowest states are too close to rank with confidence."]}, "run_times": {"this_property": ["Drawing of randomly displaced supercells: 1 s on 4 vCPUs (Intel Xeon).", "r²SCAN single point, 122 runs (spin-polarised): from 36 s (36 atoms, 3×3×3 k-mesh) to 3.3 min (60 atoms, 48 k-points) on 16 vCPUs (AMD EPYC), summing to 2.7 h.", "phono3py and FourPhonon, phonon Boltzmann transport with three-phonon scattering and randomly sampled four-phonon processes, after a fit of force constants to given forces (12 atoms, 910 three-phonon q-points): 6.8 min on 16 vCPUs (Intel Xeon).", "Together these used 44 vCPU-hours."]}}